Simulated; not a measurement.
{"formula": "Ti6MnCo5", "space_group": "Immm", "property": "plasma frequency and Fermi velocity", "method": {"name": "r²SCAN", "program": "The DFT code and BoltzTraP2 26.3.1", "known_error": "In our tests on 28 metals, its plasma frequencies missed the measured ones by 13% in the median and were mostly too high, most of all in the magnets Fe and FeSn, at 1.7 and 2.6 times the measured."}, "notes": ["BoltzTraP2 interpolated the bands from 1513 irreducible k-points. The sums over the Fermi surface are at 300 K, without spin–orbit coupling. The plasma frequency is Drude's, unscreened. All electrons are taken to have one mean free path λ, which isn't calculated. Correlations that make electrons heavier are left out.", "These are the figures of the magnetic order that is given, and can change much with that order.", "The remaining notes are on the crystal's structure and ground state.", "r²SCAN puts the magnetic metals Cr, Fe and Co too low in energy beside many of their compounds, so one that has been made can seem unstable, most of all where that element is among its competing phases.", "r²SCAN can give a metal moments that are too large, or that the real one lacks, and can choose the wrong order."], "values": {"plasma_frequency_eV": 3.49, "rms_fermi_velocity_1e5_m_per_s": 3.38, "resistivity_times_mean_free_path_1e-16_ohm_m2": 14.9, "lowest_plasma_frequency_eV": 3.09, "highest_plasma_frequency_eV": 3.77, "resistivity_times_mean_free_path_along_best_axis_1e-16_ohm_m2": 13.0, "resistivity_times_mean_free_path_along_worst_axis_1e-16_ohm_m2": 18.8, "spin_polarisation_of_current_percent": 27}, "structure": {"cell": {"a": 4.22, "b": 5.951, "c": 12.651}, "sites": [["Ti", "4g", 0, 0.2462, 0], ["Ti", "8l", 0, 0.2522, 0.335], ["Mn", "2b", 0, 0.5, 0.5], ["Co", "2c", 0.5, 0.5, 0], ["Co", "4i", 0, 0, 0.1668], ["Co", "4j", 0.5, 0, 0.3329]], "relaxed_in": "r²SCAN", "starting_structure": "a calculated one from the Alexandria database"}, "ground_state": {"method": "r²SCAN", "program": "dft", "energy_above_hull_meV_per_atom": 1, "magnetic_order": "ferromagnetic"}, "notes_on_the_results": {"notes": ["The plasma frequency is 3.77 eV along b, 3.58 along a and 3.09 along c, with a root mean square of 3.49.", "The resistivity times λ is 13.0 × 10⁻¹⁶ Ω m² along b, 14.0 along a and 18.8 along c, with a harmonic mean of 14.9.", "The mean plasma frequency is 2.78 eV for the majority spin and 2.11 eV for the minority spin, which add in squares. In these sums the two spins have 0.45 and 0.09 states per eV and atom, with root-mean-square velocities of 2.94 and 5.01 × 10⁵ m/s. With one relaxation time, the current's spin polarisation is 27%, in favour of the majority spin."]}, "run_times": {"this_property": ["r²SCAN single point with band energies, 11 runs (12 atoms, 540 k-points, spin-polarised): from 28 s (bands at 378 k-points) to 2.1 min (bands at 320 k-points) on 16 vCPUs, summing to 12 min.", "BoltzTraP2, band interpolation and Boltzmann transport, 4 runs (12 atoms): from 5 s (16 bands, 93 irreducible k-points) to 17 s (17 bands, 1,513 irreducible k-points) on 4 vCPUs (Intel Xeon), summing to 35 s.", "Together these used 3.1 vCPU-hours."]}}